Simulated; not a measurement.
{"formula": "KTlBeCl4", "space_group": "P2_1/m", "property": "effective masses", "method": {"name": "r²SCAN+rVV10 without spin–orbit coupling or phonons, as the bare bands' conductivity masses, averaged over each edge's carriers at 300 K", "program": "The DFT code and BoltzTraP2 26.3.1", "known_error": "Without spin–orbit coupling, masses in compounds of Tl, Pb, Bi, Po or At can be far off, and in our tests on two lead chalcogenides were about four times the measured ones or more."}, "notes": ["A carrier's mass is the harmonic mean over directions.", "The distance to the next band is the least at one k-point, among the states within 0.1 eV of the edge.", "Spin–orbit coupling on its heavy atoms can change the masses markedly.", "Coordinates of k are in the reciprocal axes of the conventional cell.", "The remaining notes are on the crystal's structure and ground state.", "Without spin–orbit coupling, the gap in r²SCAN+rVV10 of a halide of Tl or Pb is typically about 10% too narrow.", "With spin–orbit coupling a gap in r²SCAN+rVV10 is usually too narrow, so it needn't be nearer the real one than the gap without."], "values": {"electron_mass_mₑ": 2.1, "electron_masses_by_direction_mₑ": {"along b": 1.4, "at 13° from [101]": 2.4, "at 8° from [10−1]": 3.3}, "electron_density_of_states_mass_mₑ": 4.4, "effective_density_of_conduction_states_at_300_K_per_cm3": 2.3e+20, "conduction_bottom_at": "near k = (0.01, 0.41, 0.48)", "distance_to_the_next_conduction_band_eV": 0.0, "hole_mass_mₑ": 1.5, "hole_masses_by_direction_mₑ": {"along b": 1.0, "at 14° from the normal to the ab plane": 1.2, "at 14° from a": 7.3}, "hole_density_of_states_mass_mₑ": 2.9, "effective_density_of_valence_states_at_300_K_per_cm3": 1.2e+20, "valence_top_at": "near k = (0.01, 0.41, 0.48)", "distance_to_the_next_valence_band_eV": 0.0}, "structure": {"cell": {"a": 6.319, "b": 6.682, "c": 8.937, "beta": 109.91}, "sites": [["K", "2e", 0.2004, 0.25, 0.0275], ["Tl", "2e", 0.3283, 0.25, 0.5932], ["Be", "2e", 0.8235, 0.25, 0.224], ["Cl", "2e", 0.5983, 0.25, 0.3382], ["Cl", "2e", 0.6689, 0.25, 0.9811], ["Cl", "4f", -0.0237, 0.5059, 0.716]], "relaxed_in": "r²SCAN+rVV10", "starting_structure": "a calculated one from the Alexandria database"}, "ground_state": {"method": "r²SCAN+rVV10", "program": "dft", "energy_above_hull_meV_per_atom": 0, "magnetic_order": "none"}, "run_times": {"this_property": ["r²SCAN+rVV10 single point with band energies, 6 runs (14 atoms, 24 k-points): from 6 s (bands at 50 k-points) to 21 s (bands at 320 k-points) on 16 vCPUs, summing to 84 s.", "r²SCAN+rVV10 single point with band energies (14 atoms, 24 k-points, bands at 2 k-points): 7 s on 4 vCPUs (AMD EPYC).", "BoltzTraP2, band interpolation and Boltzmann transport (14 atoms, 7 bands, 778 irreducible k-points): 22 s on 4 vCPUs (AMD EPYC).", "Together these used 24 vCPU-minutes."]}}